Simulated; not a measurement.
{"formula": "CaCdP2O7", "space_group": "P-1", "property": "spin–orbit splittings at the band edges", "method": {"name": "r²SCAN with spin–orbit coupling", "program": "dft", "known_error": "In our tests on 11 semiconductors with no atom heavier than tellurium, r²SCAN's split-off energies were typically 5% under the measured ones (in Carrier and Wei, arXiv:cond-mat/0403409), while its gaps are usually too narrow, and its spin splittings have had only one test against measurement (Sakano et al., arXiv:1205.3005)."}, "notes": ["The bands, and so the gap, were made self-consistent with spin–orbit coupling, with no atom moved.", "The crystal has an inversion, which with time reversal keeps every level twofold, so no band's spins are split.", "Coordinates of k are in the reciprocal axes of the conventional cell.", "The remaining notes are on the crystal's structure and ground state.", "The gap in r²SCAN is typically 20 to 30% too narrow, by our tests."], "values": {"r²SCAN_gap_without_the_coupling_eV": 4.56, "r²SCAN_gap_with_the_coupling_eV": 4.56, "valence_top_at": "zone-boundary point k = (0.5, 0, 0.5)", "conduction_bottom_at": "Γ", "valence_spin_splitting_meV": 0, "valence_spin_splitting_coefficient_α_eV_Å": 0, "conduction_spin_splitting_meV": 0, "conduction_spin_splitting_coefficient_α_eV_Å": 0}, "structure": {"cell": {"a": 6.646, "b": 6.657, "c": 6.672, "alpha": 65.73, "beta": 84.23, "gamma": 87.61}, "sites": [["Ca", "2i", 0.1224, 0.3096, 0.2401], ["Cd", "2i", 0.3522, 0.7399, 0.3887], ["P", "2i", 0.1465, 0.2293, 0.7404], ["P", "2i", 0.3674, 0.8083, 0.8666], ["O", "2i", 0.0146, 0.8377, 0.3686], ["O", "2i", 0.0665, 0.3468, 0.8823], ["O", "2i", 0.2437, 0.7565, 0.7156], ["O", "2i", 0.2544, 0.0141, 0.9034], ["O", "2i", 0.3096, 0.3579, 0.5546], ["O", "2i", 0.3646, 0.6316, 0.1004], ["O", "2i", 0.421, 0.1082, 0.24]], "relaxed_in": "r²SCAN", "starting_structure": "a calculated one from the Materials Project"}, "ground_state": {"method": "r²SCAN", "program": "dft", "energy_above_hull_meV_per_atom": 0, "magnetic_order": "none"}, "notes_on_the_results": {"notes": ["Without the coupling, neither edge is a threefold level that lies clear of the other bands, so no split-off energy is given."]}, "run_times": {"this_property": ["r²SCAN+SOC single point with band energies (22 atoms, 48 k-points, with a search for the band edges over many further k-points): 25 s on 16 vCPUs (AMD EPYC)."]}}